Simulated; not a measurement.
{"formula": "Y2Mo4O15", "space_group": "P2_1/c", "property": "the gap in a hybrid that is tuned to an exact condition in this crystal", "method": {"name": "an optimally tuned hybrid, starting from the crystal as relaxed in r²SCAN", "program": "Our DFT code; Quantum ESPRESSO 7.5 and the patched development version 8.0dev_s227 for the tuning; Wannier90 4.0.3", "run_in": "an optimally tuned hybrid with spin–orbit coupling", "in_general": "It is a PBE-based variant of Wing et al.'s hybrid (arXiv:2012.03278). Exact exchange has a share 1/ε∞ at long range. At short range it is tuned until removing an electron from a valence Wannier function costs its level's depth. Elements beyond Ni bring spin–orbit coupling. On 16 simple solids' measured cells, ours missed measured gaps by 0.13 eV on average, 0.4 at worst, allowing for omitted zero-point motion. Quantum ESPRESSO gives the energies, Wannier90 the function, pydefect the images' term and our DFT code the bands. Our own scripts find the share and the function's level and spread, and take spin–orbit coupling and off-mesh edges from a simpler hybrid.", "caveats": ["With r²SCAN's permittivity in place of a hybrid's, this version's gaps lay 0.1 eV under the published method's on average in 16 solids, and 0.3 eV under at most."]}, "notes": ["The crystal as relaxed in r²SCAN was calculated, with no atom moved, in a hybrid based on PBE whose share of exact exchange changes smoothly with the distance between electrons, from one value to another, and is half-way at 1.3 Å. That distance, set by a range parameter of 0.2 per bohr, is held fixed. Quantum ESPRESSO and Wannier90 tuned the share, and our DFT code gave the bands.", "The share at short range was tuned on a Wannier function of the topmost isolated valence bands (44 per formula unit), the one whose mean level was highest in a first trial. Its centre is at O, and its spread is 1.09 Å²."], "structure": {"cell": {"a": 6.818, "b": 9.605, "c": 10.587, "beta": 105.27}, "sites": [["Y", "4e", 0.2892, 0.0231, 0.7246], ["Mo", "4e", 0.1196, 0.0962, 0.1551], ["Mo", "4e", 0.4195, 0.7435, 0.9893], ["O", "2a", 0, 0, 0], ["O", "4e", 0.0523, 0.0292, 0.2914], ["O", "4e", 0.1108, 0.2227, 0.6461], ["O", "4e", 0.2557, 0.6352, 0.3843], ["O", "4e", 0.2814, 0.6529, 0.0821], ["O", "4e", 0.3767, 0.0567, 0.1812], ["O", "4e", 0.3802, 0.168, 0.9006], ["O", "4e", 0.4791, 0.1266, 0.6039]], "relaxed_in": "r²SCAN", "starting_structure": "a measured one from the Crystallography Open Database"}, "values": {"band_gap_by_the_optimally_tuned_hybrid_in_eV": 5.74, "excess_of_the_least_direct_gap_over_the_band_gap_by_the_optimally_tuned_hybrid_in_eV": 0.06, "tuned_share_of_exact_exchange_at_short_range_in_%": 24.1, "spread_of_the_Wannier_function_that_it's_tuned_on_in_Å²": 1.09}, "notes_on_the_results": {"notes": ["At long range the share is 29.3%, the inverse of the electronic permittivity, which by perturbation theory in r²SCAN is 3.41, the mean of the principal values 3.30, 3.44 and 3.49.", "In exact theory, taking an electron out of the highest filled level costs just that level's depth. A solid's bands are too spread out to show whether a hybrid obeys this, so it is asked of the function. In a cell of 84 atoms, with 0.55 eV added for the hole's periodic images, taking the electron out cost within 0.01 eV of the depth at a share of 24%, and 0.32 eV less than the depth at a share of 32%. A straight line through those gives the tuned share, 24.1%. An error of a tenth in the images' term would move that by 1.3 points.", "Band gap in the tuned hybrid, with spin–orbit coupling: 5.74 eV, indirect, from the zone-boundary point k = (0.5, 0, 0) to Γ. The least direct gap is 5.79 eV, at the zone-boundary point k = (0.5, 0, 0). Without the coupling the band gap is the same. The change that the coupling makes was found on a coarser k-mesh. Here k is in the reciprocal axes of the conventional cell."]}, "run_times": {"this_calculation": ["Our DFT code, r²SCAN DFPT permittivity and Born charges with their ground state (42 atoms, 20 k-points, further k-points of its own for the field's response): 27 s on 16 vCPUs (AMD EPYC).", "pydefect, image-charge correction: 2 s on 4 vCPUs (AMD EPYC).", "Our DFT code, PBE-based global hybrid single point with band energies (42 atoms, 12 k-points, bands at 7 k-points): 3.4 min on 32 vCPUs (AMD EPYC).", "Our DFT code, PBE-based global hybrid single point with band energies (42 atoms, 6 k-points, bands at 7 k-points): 4.2 min on 16 vCPUs (AMD EPYC).", "Our DFT code, range-separated hybrid single point (42 atoms, 12 k-points): 72 s on 32 vCPUs (AMD EPYC).", "Our DFT code, range-separated hybrid single point (42 atoms, 6 k-points): 97 s on 16 vCPUs (AMD EPYC).", "Our DFT code, r²SCAN+SOC single point with band energies (42 atoms, 12 k-points, with a search for the band edges over many further k-points): 4 s on one H100 GPU.", "Our DFT code, PBE-based global hybrid+SOC single point with band energies (42 atoms, 6 k-points, bands at 1 k-point): 30 min on 16 vCPUs (AMD EPYC)."]}}